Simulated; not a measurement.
{"formula": "CaAl2SiO6", "space_group": "P1", "property": "effective masses", "method": {"name": "r²SCAN without spin–orbit coupling or phonons, as the bare bands' conductivity masses, averaged over each edge's carriers at 300 K", "program": "The DFT code and BoltzTraP2 26.3.1", "known_error": "We have no test on bands as narrow as its holes', whose masses depend strongly on the functional, and whose real carriers often hop as small polarons, while in our tests the electrons' masses of 12 semiconductors were 8% off HSE06's."}, "notes": ["A carrier's mass is the harmonic mean over directions.", "The distance to the next band is the least at one k-point, among the states within 0.1 eV of the edge.", "A density-of-states mass gives the effective density of states at 300 K, and can lie under the conductivity mass where a band isn't parabolic.", "Values are capped at 50 mₑ. A heavier mass is only rough, and the interpolation's noise can make it far too light.", "Coordinates of k are in the reciprocal axes of the conventional cell.", "The remaining notes are on the crystal's structure and ground state.", "The gap in r²SCAN is typically 20 to 30% too narrow, by our tests."], "values": {"electron_mass_mₑ": 0.46, "electron_masses_by_direction_mₑ": {"at 10° from c": 0.43, "at 9° from b": 0.47, "at 13° from the normal to the bc plane": 0.49}, "electron_density_of_states_mass_mₑ": 0.45, "effective_density_of_conduction_states_at_300_K_per_cm3": 7.7e+18, "conduction_bottom_at": "Γ", "distance_to_the_next_conduction_band_eV": 1.39, "hole_mass_mₑ": 16, "hole_masses_by_direction_mₑ": {"at 3° from [10−1]": 6.8, "at 28° from the normal to the bc plane": 33, "at 6° from b": "over 50"}, "hole_density_of_states_mass_mₑ": 13, "effective_density_of_valence_states_at_300_K_per_cm3": 1.1e+21, "valence_top_at": "zone-boundary point k = (0, 0.5, 0)", "distance_to_the_next_valence_band_eV": 0.14}, "structure": {"cell": {"a": 5.28, "b": 8.648, "c": 9.615, "alpha": 90.12, "beta": 106.12, "gamma": 90.59}, "sites": [["Ca", "1a", 0, 0, 0], ["Ca", "1a", -0.0019, 0.4961, 0.502], ["Ca", "1a", 0.5036, 0.8744, 0.498], ["Ca", "1a", 0.5082, 0.3776, 0], ["Al", "1a", 0.0011, 0.5956, -0.0012], ["Al", "1a", 0.0095, 0.0969, 0.498], ["Al", "1a", 0.041, 0.283, 0.2143], ["Al", "1a", 0.4616, 0.5856, 0.2845], ["Al", "1a", 0.4666, 0.0895, 0.7876], ["Al", "1a", 0.4903, 0.2794, 0.5042], ["Al", "1a", 0.5071, 0.7755, 0.0013], ["Al", "1a", 0.5371, 0.5922, 0.715], ["Si", "1a", 0.0355, 0.7859, 0.7089], ["Si", "1a", 0.5391, 0.0876, 0.21], ["Si", "1a", 0.9672, 0.2841, 0.7891], ["Si", "1a", 0.971, 0.7808, 0.2922], ["O", "1a", 0.0557, 0.4548, 0.8552], ["O", "1a", 0.0646, 0.9478, 0.3648], ["O", "1a", 0.1214, 0.7735, 0.8871], ["O", "1a", 0.1233, 0.2648, 0.4017], ["O", "1a", 0.2243, 0.1756, 0.854], ["O", "1a", 0.2254, 0.6701, 0.3566], ["O", "1a", 0.2647, 0.7154, 0.6457], ["O", "1a", 0.2838, 0.1984, 0.1478], ["O", "1a", 0.3669, 0.6097, 0.0953], ["O", "1a", 0.3772, 0.1011, 0.5985], ["O", "1a", 0.4286, 0.4182, 0.6336], ["O", "1a", 0.4418, 0.92, 0.1388], ["O", "1a", 0.5637, 0.4134, 0.3713], ["O", "1a", 0.5724, 0.9203, 0.8775], ["O", "1a", 0.6362, 0.0971, 0.3885], ["O", "1a", 0.6384, 0.6099, 0.9031], ["O", "1a", 0.7394, 0.7088, 0.3542], ["O", "1a", 0.7425, 0.2138, 0.8576], ["O", "1a", 0.7648, 0.1595, 0.1429], ["O", "1a", 0.7766, 0.6756, 0.6431], ["O", "1a", 0.871, 0.265, 0.6114], ["O", "1a", 0.8844, 0.7734, 0.1146], ["O", "1a", 0.9425, 0.4549, 0.1281], ["O", "1a", 0.9484, 0.9533, 0.6366]], "relaxed_in": "r²SCAN", "starting_structure": "a calculated one from the Open Quantum Materials Database"}, "ground_state": {"method": "r²SCAN", "program": "dft", "energy_above_hull_meV_per_atom": 21, "magnetic_order": "none"}, "notes_on_the_results": {"notes": ["The valence band comes within 0.02 eV of its top at Γ too.", "Holes, whose edge lies at the zone-boundary point k = (0, 0.5, 0): 6.85 mₑ at 3° from [10−1], 32.9 at 28° from the normal to the bc plane and 170 at 6° from b, with a harmonic mean of 16.5. Their band comes within 0.02 eV of that edge at Γ, where the gap counts as direct. Their density-of-states mass, with all bands and valleys, is 12.7 mₑ. At the edge's own wavevector, the next band lies 0.19 eV lower. Among the states within 0.1 eV of the edge, that vertical distance falls to about 0.14 eV."]}, "run_times": {"this_property": ["r²SCAN single point with band energies, 6 runs (40 atoms, 24 k-points): from 11 s (bands at 1 k-point) to 2.3 min (bands at 320 k-points) on 16 vCPUs (AMD EPYC), summing to 8.1 min.", "BoltzTraP2, band interpolation and Boltzmann transport (40 atoms, 6 bands, 526 irreducible k-points): 8 s on 4 vCPUs (AMD EPYC).", "Together these used 2.2 vCPU-hours."]}}